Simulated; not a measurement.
{"formula": "Ni5Pt4Cu4", "space_group": "I4/m", "property": "relaxed structure and formation energy", "method": {"name": "r²SCAN", "program": "dft", "known_error": "On magnetic metals in our tests, it missed measured formation enthalpies by 0.08 eV per atom and volumes by 2% on average. Its competing phases and elements may have used any of our builds. Put on one zero, their energies agreed within 0.13 meV per atom in nine of ten, but about one magnetic run in fifty ended in another state."}, "notes": ["A learned potential took the relaxation's first steps, and DFT finished it. No distortion of lower symmetry was looked for, except any that an order of spins or orbitals brings, so the crystal may be unstable against one.", "The values with spin–orbit coupling rest on a further run, with no atom moved and the spins started along c. All the others leave it out.", "The hull is built from a list of measured and predicted phases of these elements, in the same method. Most of those were relaxed by a learned potential and then loosely by DFT, which in a few left the potential's cell as it was.", "In our tests the cohesive energies of 22 transition metals missed by 0.4 eV per atom on average, and a compound carries its elements' errors in proportion.", "The states at the Fermi level are averaged over about 0.1 eV.", "A label such as Ni1 counts that element's sites, in the structure's order.", "The formation energy is relative to ferromagnetic fcc Ni, fcc Pt and fcc Cu.", "Our list of phases has no other structure of this formula, so none was compared.", "r²SCAN can give a metal moments that are too large, or that the real one lacks, and can choose the wrong order."], "caution": "Some of these results are doubtful; see the notes after them.", "structure": {"cell": {"a": 9.322, "c": 3.72}, "sites": [["Ni", "2a", 0, 0, 0], ["Ni", "8h", 0.3145, 0.4591, 0], ["Pt", "8h", 0.146, 0.2292, 0], ["Cu", "8h", 0.0778, 0.6097, 0]], "relaxed_in": "r²SCAN", "before_relaxation": {"source": "a calculated one from the Alexandria database", "space_group": "I4/m", "cell": {"a": 9.426, "c": 3.743}, "sites": [["Ni", "2a", 0, 0, 0], ["Ni", "8h", 0.3133, 0.4601, 0], ["Pt", "8h", 0.147, 0.2285, 0], ["Cu", "8h", 0.0776, 0.6104, 0]]}}, "values": {"formation_energy_eV_per_atom": -0.093, "energy_above_hull_meV_per_atom": 35, "cohesive_energy_eV_per_atom": 4.83, "band_gap_eV": 0.0, "states_at_fermi_level_per_eV_per_atom": 0.88, "unenhanced_sommerfeld_coefficient_mJ_per_K2_per_mol_of_atoms": 2.08, "density_g_per_cm3": 13.64, "volume_Å3_per_atom": 12.44, "magnetic_order": "ferromagnetic", "kind_of_order_is_decided_in_this_method": false, "net_moment_μB_per_formula_unit": 4.81, "formation_energy_with_spin_orbit_eV_per_atom": -0.088, "band_gap_with_spin_orbit_eV": 0.0, "states_at_fermi_level_with_spin_orbit_per_eV_per_atom": 0.91, "dimensions_of_bonding": 3, "is_polar": false, "nearest_neighbours_Å": {"Ni–Ni": 2.5, "Cu–Cu": 2.51, "Ni–Pt": 2.53}, "neighbours": {"Ni1": "4 Pt at 2.53 Å and 8 Ni at 2.57 Å [cuboctahedron]", "Ni2": "4 Ni (2 at 2.50 and 2 at 2.57 Å), 5 Pt (4 at 2.58 and 1 at 2.66 Å) and 3 Cu (1 at 2.62 and 2 at 2.69 Å) [cuboctahedron]", "Pt": "6 Ni (1 at 2.53, 4 at 2.58 and 1 at 2.66 Å), 4 Cu (1 at 2.57, 2 at 2.61 and 1 at 2.68 Å) and 2 Pt at 2.71 Å [cuboctahedron]", "Cu": "5 Cu (1 at 2.51 and 4 at 2.57 Å), 4 Pt (1 at 2.57, 2 at 2.61 and 1 at 2.68 Å) and 3 Ni (1 at 2.62 and 2 at 2.69 Å) [cuboctahedron]"}, "lowest_mixture_of_other_formulas": [{"formula": "Ni3Pt", "space_group": "Pm-3m", "share_of_atoms": 0.513, "formation_energy_eV_per_atom": -0.09, "structure_is_from": "the Materials Project"}, {"formula": "PtCu3", "space_group": "Pm-3m", "share_of_atoms": 0.256, "formation_energy_eV_per_atom": -0.158, "structure_is_from": "the Materials Project"}, {"formula": "PtCu", "space_group": "R-3m", "share_of_atoms": 0.231, "formation_energy_eV_per_atom": -0.184, "structure_is_from": "the Materials Project"}], "energy_above_that_mixture_meV_per_atom": 35}, "notes_on_the_results": {"notes": ["The magnetic order is undecided, since the lowest states are too close to rank with confidence."]}, "run_times": {"relaxation_and_ground_state": ["The learned potential PET-OMat, first guess at the structure, which DFT may not use (13 atoms): 7 s on 4 vCPUs (Intel Xeon).", "r²SCAN single point, 2 runs (13 atoms): 12 s (324 k-points, light settings) and 14 s (81 k-points, spin-polarised) on 4 vCPUs (Intel Xeon).", "r²SCAN single point, 15 runs (spin-polarised): from 11 s (13 atoms, 324 k-points, light settings) to 9.2 min (52 atoms, 192 k-points, light settings) on 16 vCPUs, summing to 21 min.", "r²SCAN relaxation, 3 runs (spin-polarised): from 21 s (13 atoms, 320 k-points, 5 steps) to 60 s (26 atoms, 144 k-points, 5 steps) on 16 vCPUs (AMD EPYC), summing to 1.9 min.", "r²SCAN single point (26 atoms, 192 k-points, spin-polarised, light settings): 5.7 min on 16 vCPUs (AMD EPYC).", "r²SCAN single point with band energies (13 atoms, 648 k-points, bands at 195 k-points, spin-polarised): 25 s on 16 vCPUs (AMD EPYC).", "r²SCAN single point with density of states (13 atoms, 192 k-points, 1,536-point k-mesh for the density of states, spin-polarised): 27 s on 16 vCPUs (AMD EPYC).", "r²SCAN+SOC single point with density of states (13 atoms, 192 k-points, 1,536-point k-mesh for the density of states): 91 s on 16 vCPUs (AMD EPYC).", "Together these used 8.3 vCPU-hours."]}}